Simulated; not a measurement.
{"series": "Core levels of the products of the adsorption of the methylsilanes on bare W(110)", "what_changes": "the number of methyl groups", "about": "These values are gathered from the members' own records, and the series may have further members that aren't given here. A pair of members is compared in the methods that have both. The methods disagree on it if two put it in opposite orders, each by more than any stated margin, and it's otherwise too close to tell if one is within that margin. Signs are counted likewise. A percentage is null where the mean size is within the margin. Agreement between methods doesn't show that they're right.", "quantities": [{"quantity": "Si 2p3/2 binding energy from the Fermi level, in eV", "methods_and_checks": ["Plane-wave PAW DFT in VASP 6.6.1, as the difference of total energies with and without a core hole, corrected on a surface for the hole's periodic images. Each functional takes the same structure, which r²SCAN+rVV10 in our DFT code relaxed, mostly from a learned potential's proposal. Each element's binding energies are tied to one measured line, so the functionals' agreement on their size shows little, and it's their changes between members that test them. The runs have a frozen core, and on our test molecules r²SCAN's 2p shifts of Al, Si, P and S were on average 6 to 7% larger than all-electron PySCF's, by up to 0.6 eV, and some metals' were off by as large a share or more. A small shift whose initial- and final-state parts nearly cancel can be off by a larger one. A member with unlike atoms of an element gives the sort that its note names. Unless the quantity names an element, that atom can be of another element from one member to the next, as the one that binds comes first. Outside metals each face has its own zero, its vacuum level, so a change of binding energy between faces includes that of their potentials, and spectra wouldn't show it as it stands. Members can differ in their site and coverage, and their own records have the known errors."], "members": [{"member": "SiH4", "note": "2p3/2 of Si in SiH3, bonded to 3 H, and to 3 W of the surface; its sort is unchecked against measurements", "r²SCAN": 99.73, "RPBE": 99.78, "PBEsol": 99.83}, {"member": "SiHMe3", "note": "2p3/2 of Si in C3H9Si, bonded to 3 C, and to 3 W of the surface; its sort is unchecked against measurements", "r²SCAN": 99.85, "RPBE": 99.9, "PBEsol": 99.94}], "agreement": {"margin": 0.1, "all methods": {"on_each_member's_sign": {"agree": 2, "disagree": 0}, "on_each_pair's_order": {"agree": 1, "disagree": 0}}, "RPBE against r²SCAN": {"on_each_member's_sign": {"agree": 2, "disagree": 0}, "on_each_pair's_order": {"agree": 1, "disagree": 0}, "mean_difference": 0.05, "mean_absolute_difference_as_percent_of_the_mean_size": 0.1, "mean_absolute_difference_in_changes_between_members_as_percent_of_their_mean_size": 0.0}, "PBEsol against r²SCAN": {"on_each_member's_sign": {"agree": 2, "disagree": 0}, "on_each_pair's_order": {"agree": 1, "disagree": 0}, "mean_difference": 0.095, "mean_absolute_difference_as_percent_of_the_mean_size": 0.1, "mean_absolute_difference_in_changes_between_members_as_percent_of_their_mean_size": 8.3}}}, {"quantity": "shift of the named atom's line from the free molecule's, in eV", "methods_and_checks": ["Plane-wave PAW DFT in VASP 6.6.1, as the difference of total energies with and without a core hole, corrected on a surface for the hole's periodic images. Each functional takes the same structure, which r²SCAN+rVV10 in our DFT code relaxed, mostly from a learned potential's proposal. Each element's binding energies are tied to one measured line, so the functionals' agreement on their size shows little, and it's their changes between members that test them. The runs have a frozen core, and on our test molecules r²SCAN's 2p shifts of Al, Si, P and S were on average 6 to 7% larger than all-electron PySCF's, by up to 0.6 eV, and some metals' were off by as large a share or more. A small shift whose initial- and final-state parts nearly cancel can be off by a larger one. A member with unlike atoms of an element gives the sort that its note names. Unless the quantity names an element, that atom can be of another element from one member to the next, as the one that binds comes first. Outside metals each face has its own zero, its vacuum level, so a change of binding energy between faces includes that of their potentials, and spectra wouldn't show it as it stands. Members can differ in their site and coverage, and their own records have the known errors."], "members": [{"member": "SiH4", "note": "2p3/2 of Si in SiH3, bonded to 3 H, and to 3 W of the surface; counted from free SiH4's Si bonded to 4 H; its sort is unchecked against measurements", "r²SCAN": -2.46, "RPBE": -2.64, "PBEsol": -2.35}, {"member": "SiHMe3", "note": "2p3/2 of Si in C3H9Si, bonded to 3 C, and to 3 W of the surface; counted from free SiHMe3's Si bonded to H and 3 C; its sort is unchecked against measurements", "r²SCAN": -1.2, "RPBE": -1.34, "PBEsol": -1.14}], "agreement": {"margin": 0.1, "all methods": {"on_each_member's_sign": {"agree": 2, "disagree": 0}, "on_each_pair's_order": {"agree": 1, "disagree": 0}}, "RPBE against r²SCAN": {"on_each_member's_sign": {"agree": 2, "disagree": 0}, "on_each_pair's_order": {"agree": 1, "disagree": 0}, "mean_difference": -0.16, "mean_absolute_difference_as_percent_of_the_mean_size": 8.7, "mean_absolute_difference_in_changes_between_members_as_percent_of_their_mean_size": 3.2}, "PBEsol against r²SCAN": {"on_each_member's_sign": {"agree": 2, "disagree": 0}, "on_each_pair's_order": {"agree": 1, "disagree": 0}, "mean_difference": 0.085, "mean_absolute_difference_as_percent_of_the_mean_size": 4.6, "mean_absolute_difference_in_changes_between_members_as_percent_of_their_mean_size": 4.0}}}, {"quantity": "shift from the substrate's own line, of a surface atom that the species has changed, in eV", "methods_and_checks": ["Plane-wave PAW DFT in VASP 6.6.1, as the difference of total energies with and without a core hole, corrected on a surface for the hole's periodic images. Each functional takes the same structure, which r²SCAN+rVV10 in our DFT code relaxed, mostly from a learned potential's proposal. Each element's binding energies are tied to one measured line, so the functionals' agreement on their size shows little, and it's their changes between members that test them. The runs have a frozen core, and on our test molecules r²SCAN's 2p shifts of Al, Si, P and S were on average 6 to 7% larger than all-electron PySCF's, by up to 0.6 eV, and some metals' were off by as large a share or more. A small shift whose initial- and final-state parts nearly cancel can be off by a larger one. A member with unlike atoms of an element gives the sort that its note names. Unless the quantity names an element, that atom can be of another element from one member to the next, as the one that binds comes first. Outside metals each face has its own zero, its vacuum level, so a change of binding energy between faces includes that of their potentials, and spectra wouldn't show it as it stands. Members can differ in their site and coverage, and their own records have the known errors."], "members": [{"member": "SiH4", "note": "4f7/2 of surface W bonded to H and 10 W, and to Si of the species; its sort is unchecked against measurements", "r²SCAN": -0.28, "RPBE": -0.26, "PBEsol": -0.27}, {"member": "SiHMe3", "note": "4f7/2 of surface W bonded to H and 10 W, and to C and Si of the species; its sort is unchecked against measurements", "r²SCAN": -0.06, "RPBE": -0.05, "PBEsol": -0.05}], "agreement": {"margin": 0.1, "all methods": {"on_each_member's_sign": {"agree": 1, "disagree": 0, "too_close_to_tell": 1}, "on_each_pair's_order": {"agree": 1, "disagree": 0}}, "RPBE against r²SCAN": {"on_each_member's_sign": {"agree": 1, "disagree": 0, "too_close_to_tell": 1}, "on_each_pair's_order": {"agree": 1, "disagree": 0}, "mean_difference": 0.015, "mean_absolute_difference_as_percent_of_the_mean_size": 8.8, "mean_absolute_difference_in_changes_between_members_as_percent_of_their_mean_size": 4.5}, "PBEsol against r²SCAN": {"on_each_member's_sign": {"agree": 1, "disagree": 0, "too_close_to_tell": 1}, "on_each_pair's_order": {"agree": 1, "disagree": 0}, "mean_difference": 0.01, "mean_absolute_difference_as_percent_of_the_mean_size": 5.9, "mean_absolute_difference_in_changes_between_members_as_percent_of_their_mean_size": 0.0}}}]}